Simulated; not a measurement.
{"series": "the reactions of one O vacancy (at O234, a vacancy of O) in a stack of amorphous Al₂O₃ on amorphous InGa₃Zn₂O₈, by the reagent", "what_changes": "the reagent", "about": "These values are gathered from the members' own records, and the series may have further members that aren't given here. A pair of members is compared in the methods that have both. The methods disagree on it if two put it in opposite orders, each by more than any stated margin, and it's otherwise too close to tell if one is within that margin. Signs are counted likewise. A percentage is null where the mean size is within the margin. Agreement between methods doesn't show that they're right.", "quantities": [{"quantity": "the barrier from the start, in eV", "methods_and_checks": [{"for": ["H that leaves", "a proton that strips its H"], "about": "Plane-wave PAW DFT, with waves that fade out about a cutoff of 510 eV and end at 561, the one k-point (¼, ¼, ¼) and 0.01 eV of Gaussian smearing. A learned potential proposed each route, and r²SCAN and HSE06 each relaxed its ends and its elastic band, unless a member's note says otherwise. The other hybrids are single points on HSE06's path, and the other functionals on r²SCAN's. Each member has its own lowest route, so the partner atoms can differ, as well as what the series changes. A route has a start and an end. Each is this route's own local minimum, with the reactants or the products side by side, and their lowest form can lie well under it. Against 10 measured activation energies of H₂'s reaction with dangling bonds and of the H's loss, with zero-point terms, HSE06 was 0.35 eV off on average (16% of their size). That missed our marks, but beat predicting no change between like cases. The others' mean misses were: HISS 0.36 eV (17%), r²SCAN 0.39 eV (18%). At the Si and Ge of a channel, its barriers counted from H₂ in the gas were on average 0.33 eV too low (21%), and its energies to free an H atom 0.48 eV too high (18%). Some of the measured barriers count from H₂ dissolved in the oxide, which could move that first error by 0.1 eV (6%) either way. Those are all in Si, SiGe, SiC or SiO₂, and no other material's, passivant's or step's energy was checked."}, {"for": ["H₂"], "about": "Plane-wave PAW DFT, with waves that fade out about a cutoff of 510 eV and end at 561, the one k-point (¼, ¼, ¼) and 0.01 eV of Gaussian smearing. A learned potential proposed each route, and r²SCAN and HSE06 each relaxed its ends and its elastic band, unless a member's note says otherwise. The other hybrids are single points on HSE06's path, and the other functionals on r²SCAN's. Each member has its own lowest route, so the partner atoms can differ, as well as what the series changes. A route has a start and an end. Each is this route's own local minimum, with the reactants or the products side by side, and their lowest form can lie well under it. A site alone was relaxed once from the clean stack's structure, with no search for lower forms. Against 10 measured activation energies of H₂'s reaction with dangling bonds and of the H's loss, with zero-point terms, HSE06 was 0.35 eV off on average (16% of their size). That missed our marks, but beat predicting no change between like cases. The others' mean misses were: HISS 0.36 eV (17%), r²SCAN 0.39 eV (18%). At the Si and Ge of a channel, its barriers counted from H₂ in the gas were on average 0.33 eV too low (21%), and its energies to free an H atom 0.48 eV too high (18%). Some of the measured barriers count from H₂ dissolved in the oxide, which could move that first error by 0.1 eV (6%) either way. Those are all in Si, SiGe, SiC or SiO₂, and no other material's, passivant's or step's energy was checked."}], "members": [{"member": "H that leaves", "note": "The step is H in the O vacancy → the vacancy + H on a nearby anion, in a cell of charge +1. In r²SCAN another route's end, with the products placed otherwise, lies 0.54 eV under this one's, so the barrier from there is that much higher.", "HSE06": 1.9, "HISS": 2.08, "r²SCAN": 1.95}, {"member": "H₂", "note": "The step is the O vacancy + H₂ → 2 H on its cations. In r²SCAN another route's start, with the reactants placed otherwise, lies 0.10 eV under this one's, so the barrier from there is that much higher. The two paths differ in whether O82–Al149 and O82–Al176 change, so some of the functionals' spread may come from that.", "HSE06": 0.81, "HISS": 0.88, "r²SCAN": 0.79, "r²SCAN+rVV10": 0.81, "RPBE": 0.81}, {"member": "a proton that strips its H", "note": "The step is H in the O vacancy + H on a nearby anion → the vacancy + H₂, in a cell of charge +2. In HSE06 the end's H₂ is stretched, so it is bound to the site and not free. In r²SCAN another route's start, with the reactants placed otherwise, lies 0.23 eV under this one's, so the barrier from there is that much higher. The two paths differ in whether O73–Al151 changes, so some of the functionals' spread may come from that.", "HSE06": 0.74, "HISS": 0.82, "r²SCAN": 0.67}], "agreement": {"margin": 0.05, "all methods": {"on_each_member's_sign": {"agree": 3, "disagree": 0}, "on_each_pair's_order": {"agree": 3, "disagree": 0}}, "HISS against HSE06": {"on_each_member's_sign": {"agree": 3, "disagree": 0}, "on_each_pair's_order": {"agree": 3, "disagree": 0}, "mean_difference": 0.11, "mean_absolute_difference_as_percent_of_the_mean_size": 9.6, "mean_absolute_difference_in_changes_between_members_as_percent_of_their_mean_size": 9.5}, "r²SCAN against HSE06": {"on_each_member's_sign": {"agree": 3, "disagree": 0}, "on_each_pair's_order": {"agree": 3, "disagree": 0}, "mean_difference": -0.0133, "mean_absolute_difference_as_percent_of_the_mean_size": 4.1, "mean_absolute_difference_in_changes_between_members_as_percent_of_their_mean_size": 10.3}}}, {"quantity": "the reverse barrier, in eV", "methods_and_checks": [{"for": ["H that leaves", "a proton that strips its H"], "about": "Plane-wave PAW DFT, with waves that fade out about a cutoff of 510 eV and end at 561, the one k-point (¼, ¼, ¼) and 0.01 eV of Gaussian smearing. A learned potential proposed each route, and r²SCAN and HSE06 each relaxed its ends and its elastic band, unless a member's note says otherwise. The other hybrids are single points on HSE06's path, and the other functionals on r²SCAN's. Each member has its own lowest route, so the partner atoms can differ, as well as what the series changes. A route has a start and an end. Each is this route's own local minimum, with the reactants or the products side by side, and their lowest form can lie well under it. Against 10 measured activation energies of H₂'s reaction with dangling bonds and of the H's loss, with zero-point terms, HSE06 was 0.35 eV off on average (16% of their size). That missed our marks, but beat predicting no change between like cases. The others' mean misses were: HISS 0.36 eV (17%), r²SCAN 0.39 eV (18%). At the Si and Ge of a channel, its barriers counted from H₂ in the gas were on average 0.33 eV too low (21%), and its energies to free an H atom 0.48 eV too high (18%). Some of the measured barriers count from H₂ dissolved in the oxide, which could move that first error by 0.1 eV (6%) either way. Those are all in Si, SiGe, SiC or SiO₂, and no other material's, passivant's or step's energy was checked."}, {"for": ["H₂"], "about": "Plane-wave PAW DFT, with waves that fade out about a cutoff of 510 eV and end at 561, the one k-point (¼, ¼, ¼) and 0.01 eV of Gaussian smearing. A learned potential proposed each route, and r²SCAN and HSE06 each relaxed its ends and its elastic band, unless a member's note says otherwise. The other hybrids are single points on HSE06's path, and the other functionals on r²SCAN's. Each member has its own lowest route, so the partner atoms can differ, as well as what the series changes. A route has a start and an end. Each is this route's own local minimum, with the reactants or the products side by side, and their lowest form can lie well under it. A site alone was relaxed once from the clean stack's structure, with no search for lower forms. Against 10 measured activation energies of H₂'s reaction with dangling bonds and of the H's loss, with zero-point terms, HSE06 was 0.35 eV off on average (16% of their size). That missed our marks, but beat predicting no change between like cases. The others' mean misses were: HISS 0.36 eV (17%), r²SCAN 0.39 eV (18%). At the Si and Ge of a channel, its barriers counted from H₂ in the gas were on average 0.33 eV too low (21%), and its energies to free an H atom 0.48 eV too high (18%). Some of the measured barriers count from H₂ dissolved in the oxide, which could move that first error by 0.1 eV (6%) either way. Those are all in Si, SiGe, SiC or SiO₂, and no other material's, passivant's or step's energy was checked."}], "members": [{"member": "H that leaves", "note": "The step is H in the O vacancy → the vacancy + H on a nearby anion, in a cell of charge +1. In r²SCAN another route's end, with the products placed otherwise, lies 0.54 eV under this one's, so the barrier from there is that much higher.", "HSE06": 0.25, "HISS": 0.29, "r²SCAN": 0.13}, {"member": "H₂", "note": "The step is the O vacancy + H₂ → 2 H on its cations. In r²SCAN another route's start, with the reactants placed otherwise, lies 0.10 eV under this one's, so the barrier from there is that much higher. The two paths differ in whether O82–Al149 and O82–Al176 change, so some of the functionals' spread may come from that.", "HSE06": 1.82, "HISS": 2.07, "r²SCAN": 1.7, "r²SCAN+rVV10": 1.68, "RPBE": 1.38}, {"member": "a proton that strips its H", "note": "The step is H in the O vacancy + H on a nearby anion → the vacancy + H₂, in a cell of charge +2. In HSE06 the end's H₂ is stretched, so it is bound to the site and not free. In r²SCAN another route's start, with the reactants placed otherwise, lies 0.23 eV under this one's, so the barrier from there is that much higher. The two paths differ in whether O73–Al151 changes, so some of the functionals' spread may come from that.", "HSE06": 0.07, "HISS": 0.12, "r²SCAN": 0.02}], "agreement": {"margin": 0.05, "all methods": {"on_each_member's_sign": {"agree": 2, "disagree": 0, "too_close_to_tell": 1}, "on_each_pair's_order": {"agree": 3, "disagree": 0}}, "HISS against HSE06": {"on_each_member's_sign": {"agree": 3, "disagree": 0}, "on_each_pair's_order": {"agree": 3, "disagree": 0}, "mean_difference": 0.113, "mean_absolute_difference_as_percent_of_the_mean_size": 15.9, "mean_absolute_difference_in_changes_between_members_as_percent_of_their_mean_size": 12.0}, "r²SCAN against HSE06": {"on_each_member's_sign": {"agree": 2, "disagree": 0, "too_close_to_tell": 1}, "on_each_pair's_order": {"agree": 3, "disagree": 0}, "mean_difference": -0.0967, "mean_absolute_difference_as_percent_of_the_mean_size": 13.6, "mean_absolute_difference_in_changes_between_members_as_percent_of_their_mean_size": 4.0}}}, {"quantity": "the reaction energy, in eV", "methods_and_checks": [{"for": ["H that leaves", "a proton that strips its H"], "about": "Plane-wave PAW DFT, with waves that fade out about a cutoff of 510 eV and end at 561, the one k-point (¼, ¼, ¼) and 0.01 eV of Gaussian smearing. A learned potential proposed each route, and r²SCAN and HSE06 each relaxed its ends and its elastic band, unless a member's note says otherwise. The other hybrids are single points on HSE06's path, and the other functionals on r²SCAN's. Each member has its own lowest route, so the partner atoms can differ, as well as what the series changes. A route has a start and an end. Each is this route's own local minimum, with the reactants or the products side by side, and their lowest form can lie well under it. Against 10 measured activation energies of H₂'s reaction with dangling bonds and of the H's loss, with zero-point terms, HSE06 was 0.35 eV off on average (16% of their size). That missed our marks, but beat predicting no change between like cases. The others' mean misses were: HISS 0.36 eV (17%), r²SCAN 0.39 eV (18%). At the Si and Ge of a channel, its barriers counted from H₂ in the gas were on average 0.33 eV too low (21%), and its energies to free an H atom 0.48 eV too high (18%). Some of the measured barriers count from H₂ dissolved in the oxide, which could move that first error by 0.1 eV (6%) either way. Those are all in Si, SiGe, SiC or SiO₂, and no other material's, passivant's or step's energy was checked."}, {"for": ["H₂"], "about": "Plane-wave PAW DFT, with waves that fade out about a cutoff of 510 eV and end at 561, the one k-point (¼, ¼, ¼) and 0.01 eV of Gaussian smearing. A learned potential proposed each route, and r²SCAN and HSE06 each relaxed its ends and its elastic band, unless a member's note says otherwise. The other hybrids are single points on HSE06's path, and the other functionals on r²SCAN's. Each member has its own lowest route, so the partner atoms can differ, as well as what the series changes. A route has a start and an end. Each is this route's own local minimum, with the reactants or the products side by side, and their lowest form can lie well under it. A site alone was relaxed once from the clean stack's structure, with no search for lower forms. Against 10 measured activation energies of H₂'s reaction with dangling bonds and of the H's loss, with zero-point terms, HSE06 was 0.35 eV off on average (16% of their size). That missed our marks, but beat predicting no change between like cases. The others' mean misses were: HISS 0.36 eV (17%), r²SCAN 0.39 eV (18%). At the Si and Ge of a channel, its barriers counted from H₂ in the gas were on average 0.33 eV too low (21%), and its energies to free an H atom 0.48 eV too high (18%). Some of the measured barriers count from H₂ dissolved in the oxide, which could move that first error by 0.1 eV (6%) either way. Those are all in Si, SiGe, SiC or SiO₂, and no other material's, passivant's or step's energy was checked."}], "members": [{"member": "H that leaves", "note": "The step is H in the O vacancy → the vacancy + H on a nearby anion, in a cell of charge +1. In r²SCAN another route's end, with the products placed otherwise, lies 0.54 eV under this one's, so the barrier from there is that much higher.", "HSE06": 1.65, "HISS": 1.79, "r²SCAN": 1.82}, {"member": "H₂", "note": "The step is the O vacancy + H₂ → 2 H on its cations. In r²SCAN another route's start, with the reactants placed otherwise, lies 0.10 eV under this one's, so the barrier from there is that much higher. The two paths differ in whether O82–Al149 and O82–Al176 change, so some of the functionals' spread may come from that.", "HSE06": -1.01, "HISS": -1.19, "r²SCAN": -0.91, "r²SCAN+rVV10": -0.87, "RPBE": -0.56}, {"member": "a proton that strips its H", "note": "The step is H in the O vacancy + H on a nearby anion → the vacancy + H₂, in a cell of charge +2. In HSE06 the end's H₂ is stretched, so it is bound to the site and not free. In r²SCAN another route's start, with the reactants placed otherwise, lies 0.23 eV under this one's, so the barrier from there is that much higher. The two paths differ in whether O73–Al151 changes, so some of the functionals' spread may come from that.", "HSE06": 0.68, "HISS": 0.71, "r²SCAN": 0.65}], "agreement": {"margin": 0.05, "all methods": {"on_each_member's_sign": {"agree": 3, "disagree": 0}, "on_each_pair's_order": {"agree": 3, "disagree": 0}}, "HISS against HSE06": {"on_each_member's_sign": {"agree": 3, "disagree": 0}, "on_each_pair's_order": {"agree": 3, "disagree": 0}, "mean_difference": -0.00333, "mean_absolute_difference_as_percent_of_the_mean_size": 10.5, "mean_absolute_difference_in_changes_between_members_as_percent_of_their_mean_size": 12.0}, "r²SCAN against HSE06": {"on_each_member's_sign": {"agree": 3, "disagree": 0}, "on_each_pair's_order": {"agree": 3, "disagree": 0}, "mean_difference": 0.08, "mean_absolute_difference_as_percent_of_the_mean_size": 9.0, "mean_absolute_difference_in_changes_between_members_as_percent_of_their_mean_size": 7.5}}}]}